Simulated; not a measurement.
{"formula": "BaCu4Se4", "space_group": "I4/m", "property": "optical response and colour of a metal", "method": {"name": "r²SCAN", "program": "dft", "known_error": "In our tests on 21 metals, its reflectance near 633 nm missed the measured one by 4 percentage points in the median, but by 19 to 28 in copper, TiN and AuAl₂, and in an earlier test by 38 in VN."}, "notes": ["The spectrum is that of independent particles, without local fields or spin–orbit coupling. The free electrons' damping isn't calculated, but taken as 0.1 eV. The transitions between bands are smeared by 0.1 eV, and their lifetimes, which would smooth peaks and dips, are left out.", "A reflectance is a flat surface's at normal incidence, and the colour is that of its mirror reflection in daylight. They and ε are means over polarisations. The film is free-standing and has that mean ε, and the sunlight is AM1.5G. The sphere is far smaller than the wavelength, and a value for a range is a mean over photon energy.", "r²SCAN puts the filled d bands of Cu too high, so any transitions from them begin too low, in a true metal by some tenths of an eV.", "The lowest plasmon is taken as the first energy at which ε₁ rises through zero with an ε₂ under 2, or under 5 if that zero is sharp. The strongest peak of energy loss can lie far higher."], "structure": {"cell": {"a": 9.787, "c": 4.074}, "sites": [["Ba", "2a", 0, 0, 0], ["Cu", "8h", 0.0796, 0.3884, 0], ["Se", "8h", 0.2372, 0.5762, 0]], "relaxed_in": "r²SCAN", "starting_structure": "a calculated one from the Alexandria database"}, "values": {"unscreened_plasma_energy_of_free_electrons_eV": 2.49, "least_unscreened_plasma_energy_over_polarisations_eV": 2.11, "polarisation_of_plasmon_and_onset": "along c", "lowest_plasmon_eV": 1.43, "interband_onset_eV": null, "width_of_clear_window_above_plasmon_eV": 0.0, "reflectance_percent": {"450 nm": 25, "550 nm": 21, "633 nm": 15, "650 nm": 14}, "permittivity_at_633_nm": {"ε1": 4.7, "ε2": 1.1}, "interband_ε2": {"0.5 eV": 33, "0.75 eV": 11, "1 eV": 2.4, "1.25 eV": 1.4, "1.5 eV": 0.86, "2 eV": 1.1, "3 eV": 5.0, "5 eV": 7.6}, "colour_CIELAB": {"L*": 52, "a*": -6, "b*": -8, "C*": 10}, "sunlight_absorbed_by_an_opaque_piece_percent": 67, "daylight_through_a_10_nm_film_percent": 75, "width_of_hyperbolic_range_eV": 0.0, "absorption_of_a_small_sphere_in_water_um2_per_um3": {"400 to 700 nm": 6.9, "700 to 1350 nm": 19}, "mean_interband_ε2_from_800_to_2500_nm": 7.0}, "ground_state": {"method": "r²SCAN", "program": "dft", "energy_above_hull_meV_per_atom": 99, "magnetic_order": "none"}, "notes_on_the_results": {"notes": ["The free electrons' plasma energy is 2.49 eV (2.1 across c and 3.1 along c). The plasmon is given for light polarised along c, where the crystal conducts best. With the transitions between bands, the lowest plasmon lies at 1.43 eV, where that polarisation's ε₁ rises through zero and ε₂, with the free electrons' part, is 1.4. By axis, the lowest plasmons are: 1.35 eV across c and 1.43 eV along c.", "Up to 8 eV, the mean ε₂ of the transitions between bands has local peaks of 5.7 at 3.1 eV, 8.2 at 4.1 eV and 7.1 at 6.6 eV. For light polarised along c, the ε₂ of the transitions between bands is already over 1 at 0.3 eV, the lowest energy that is looked at, so no onset is given. It is over 1 at the plasmon, so no clear window, in which it would stay under 1, opens there.", "At 633 nm, depending on the polarisation, it reflects 16% across c and 13% along c, a contrast of 3 points.", "Between 0.5 and 5 eV, a small sphere of it in water absorbs with its most prominent peak at 1.12 eV, where its cross-section for each volume is 49 μm² per μm³ and ε is −3.3 + 1.8i for the polarisation that absorbs most. The sphere's plasmon needs ε₁ near −3.5 and a small ε₂.", "From 7.48 eV to 7.91 eV, ε₁ is negative for one polarisation and positive for another, and that is the widest of several such stretches. But to count as hyperbolic it has to be larger in size than ε₂ in both, and no such range is 0.05 eV wide. Within that stretch it comes nearest at 7.63 eV, where ε is −0.28 + 5.2i across c and 0.34 + 5.9i along c."]}, "run_times": {"this_property": ["r²SCAN single point with independent-particle optics (9 atoms, 375 k-points, 137 bands, k·p interpolation between the k-points): 2.5 min on 4 vCPUs (Intel Xeon)."]}}